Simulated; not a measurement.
{"formula": "Ti4AsN2S", "space_group": "P-6m2", "property": "relaxed structure and formation energy", "method": {"name": "r²SCAN", "program": "dft", "known_error": "On compounds other than oxides and halides in our tests, it missed measured formation enthalpies by 0.06 eV per atom and volumes by 1.6% on average. Its competing phases and elements may have used any of our builds. Put on one zero, their energies agreed within 0.13 meV per atom in nine of ten, but about one magnetic run in fifty ended in another state."}, "notes": ["A learned potential took the relaxation's first steps, and DFT finished it. No distortion of lower symmetry was looked for, except any that an order of spins or orbitals brings, so the crystal may be unstable against one.", "The hull is built from a list of measured and predicted phases of these elements, in the same method. Most of those were relaxed by a learned potential and then loosely by DFT, which in a few left the potential's cell as it was.", "In our tests the cohesive energies of 22 transition metals missed by 0.4 eV per atom on average, and a compound carries its elements' errors in proportion.", "The states at the Fermi level are averaged over about 0.1 eV.", "A label such as Ti1 counts that element's sites, in the structure's order.", "Our list of phases has no other structure of this formula, so none was compared."], "structure": {"cell": {"a": 3.188, "c": 11.333}, "sites": [["Ti", "2g", 0, 0, 0.3498], ["Ti", "2h", "1/3", "2/3", 0.1626], ["As", "1a", 0, 0, 0], ["N", "2i", "2/3", "1/3", 0.2562], ["S", "1d", "1/3", "2/3", 0.5]], "relaxed_in": "r²SCAN", "before_relaxation": {"source": "a calculated one from the Open Quantum Materials Database", "space_group": "P-6m2", "cell": {"a": 3.183, "c": 11.399}, "sites": [["Ti", "2g", 0, 0, 0.3508], ["Ti", "2h", "1/3", "2/3", 0.1634], ["As", "1a", 0, 0, 0], ["N", "2i", "2/3", "1/3", 0.2566], ["S", "1d", "1/3", "2/3", 0.5]]}}, "values": {"formation_energy_eV_per_atom": -1.6, "energy_above_hull_meV_per_atom": 48, "cohesive_energy_eV_per_atom": 5.87, "band_gap_eV": 0.0, "states_at_fermi_level_per_eV_per_atom": 0.35, "unenhanced_sommerfeld_coefficient_mJ_per_K2_per_mol_of_atoms": 0.82, "density_g_per_cm3": 5.43, "volume_Å3_per_atom": 12.47, "magnetic_order": "none", "dimensions_of_bonding": 3, "is_polar": false, "nearest_neighbours_Å": {"Ti–N": 2.12, "Ti–S": 2.51, "Ti–As": 2.6}, "neighbours": {"Ti1": "3 N at 2.12 Å, 3 S at 2.51 Å and 10 Ti (3 at 2.81, 6 at 3.19 and 1 at 3.40 Å) [TiN₃S₃ octahedron, angles 79 to 97°]", "Ti2": "3 N at 2.12 Å, 3 As at 2.60 Å and 9 Ti (3 at 2.81 and 6 at 3.19 Å) [TiN₃As₃ octahedron, angles 75 to 97°]", "As": "6 Ti at 2.60 Å", "N": "6 Ti at 2.12 Å", "S": "6 Ti at 2.51 Å"}, "lowest_mixture_of_other_formulas": [{"formula": "TiN", "space_group": "Fm-3m", "share_of_atoms": 0.5, "formation_energy_eV_per_atom": -1.943, "structure_is_from": "the Materials Project"}, {"formula": "TiAs", "space_group": "P6_3/mmc", "share_of_atoms": 0.25, "formation_energy_eV_per_atom": -1.06, "structure_is_from": "the Materials Project"}, {"formula": "TiS", "space_group": "P-6m2", "share_of_atoms": 0.25, "formation_energy_eV_per_atom": -1.651, "structure_is_from": "the Materials Project"}], "energy_above_that_mixture_meV_per_atom": 48}, "notes_on_the_results": {"notes": ["Through its 3 N and 3 S, Ti1 shares a face with 1 Ti, edges with 9 Ti, and corners with 9 Ti (Ti–N/S–Ti 137 to 180°). Through its 3 As and 3 N, Ti2 shares a face with 1 Ti, edges with 9 Ti, and corners with 9 Ti (Ti–N/As–Ti 139 to 180°).", "The formation energy is relative to ω-Ti (lower in r²SCAN than its usual form), black As (not its usual form), N₂ molecules and orthorhombic S₈.", "No lower state came from starting with parallel spins."]}, "run_times": {"relaxation_and_ground_state": ["The learned potential PET-MAD, first guess at the structure, which DFT may not use (8 atoms): 19 s on 4 vCPUs (AMD EPYC).", "r²SCAN single point, 5 runs (8 atoms): from 6 s (484 k-points, light settings) to 16 s (1,280 k-points) on 4 vCPUs (AMD EPYC), summing to 58 s.", "r²SCAN relaxation (8 atoms, 576 k-points, 7 steps): 21 s on 4 vCPUs (AMD EPYC).", "r²SCAN relaxation (8 atoms, 1,280 k-points, 4 steps): 7 s on 16 vCPUs (AMD EPYC).", "r²SCAN single point with band energies (8 atoms, 576 k-points, bands at 204 k-points): 14 s on 4 vCPUs (AMD EPYC).", "Together these used 9.3 vCPU-minutes."]}}